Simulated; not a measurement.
{"formula": "Cu2Fe5(PO4)6", "space_group": "P-1", "property": "a calculation that gave no result", "of": {"calculation": "the electrons' response", "settings": {"functional": "hse06"}}, "method": {"name": "the electrons' response in HSE06, for the crystal as relaxed in r²SCAN+U (U = 2.5 eV on Fe)", "program": "dft"}, "notes": ["The remaining notes are on the crystal's structure and ground state.", "r²SCAN+U can choose the wrong magnetic order, or give one to a crystal that really has none."], "caution": "The crystal's structure or ground state is in some doubt; see the notes after the results.", "structure": {"cell": {"a": 6.272, "b": 7.966, "c": 9.339, "alpha": 105.63, "beta": 107.71, "gamma": 100.96}, "sites": [["Cu", "2i", 0.2561, 0.8056, 0.2671], ["Fe", "1a", 0, 0, 0], ["Fe", "2i", 0.0488, 0.7219, 0.5253], ["Fe", "2i", 0.3851, 0.4522, 0.1182], ["P", "2i", 0.0936, 0.5926, 0.8315], ["P", "2i", 0.2357, 0.1472, 0.7729], ["P", "2i", 0.4004, 0.2284, 0.3727], ["O", "2i", 0.0215, 0.1926, 0.669], ["O", "2i", 0.0679, 0.5501, 0.654], ["O", "2i", 0.1138, 0.7862, 0.9178], ["O", "2i", 0.1229, 0.5357, 0.1629], ["O", "2i", 0.2081, 0.9471, 0.7076], ["O", "2i", 0.2358, 0.1998, 0.946], ["O", "2i", 0.2482, 0.274, 0.4677], ["O", "2i", 0.2798, 0.0371, 0.2393], ["O", "2i", 0.3104, 0.5363, 0.9144], ["O", "2i", 0.3625, 0.759, 0.5062], ["O", "2i", 0.4394, 0.3637, 0.2871], ["O", "2i", 0.4663, 0.2603, 0.7731]], "relaxed_in": "r²SCAN+U (U = 2.5 eV on Fe)", "starting_structure": "a calculated one from the Materials Project"}, "ground_state": {"method": "r²SCAN+U", "program": "dft", "energy_above_hull_meV_per_atom": 0, "magnetic_order": "antiferromagnetic"}, "notes_on_the_results": {"notes": ["It was stopped before it finished.", "The remaining notes are on the crystal's structure and ground state.", "The crystal has moments on Cu, which has no U, and in our tests on such compounds the gap in r²SCAN+U was typically a third of HSE06's."]}, "run_times": {"this_calculation": ["HSE06 single point, unfinished (74 atoms, 12 k-points, spin-polarised): 5.0 h on 16 vCPUs (AMD EPYC)."]}}